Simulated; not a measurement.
{"formula": "BiNiB3O7", "space_group": "Aem2", "property": "magnetic ground state among collinear orders", "method": {"name": "r²SCAN+U (U = 2.4 eV on Ni)", "program": "dft", "known_error": "On oxides and halides with a U in our tests, it told rightly whether a magnet has a net moment or is an antiferromagnet in 158 of 184, missed measured ordered moments by 0.3 μB on average, and gave an order to 10 of 11 that really have none. Its competing phases and elements may have used one too. Put on one zero, their energies agreed within 0.13 meV per atom in nine of ten, but about one magnetic run in fifty ended in another state."}, "notes": ["The moments are spins alone, and a site's is that within a sphere whose radius is about 0.4 of its atom's shortest bond.", "A label such as O3 counts that element's sites, in the structure's order.", "The values with spin–orbit coupling rest on a further run, with no atom moved and the spins started along c. All the others leave it out.", "In our tests on oxides of divalent Mn or Ni, the gap in r²SCAN with a U was mostly too narrow, by up to 1.8 eV.", "With spin–orbit coupling a gap in r²SCAN+U is usually too narrow, so it needn't be nearer the real one than the gap without."], "caution": "Some of these results are doubtful; see the notes after them.", "values": {"magnetic_order": "antiferromagnetic", "kind_of_order_is_decided_in_this_method": true, "net_moment_μB_per_formula_unit": 0.0, "site_moments_μB": {"Ni": [1.68, -1.68], "O3": [0.04, -0.04], "O4": [0.03, -0.03]}, "with_spin_orbit": {"sizes_of_spin_moments_μB": {"Ni": 1.68}}, "without_it_on_the_same_k_points": {"sizes_of_spin_moments_μB": {"Ni": 1.68}}, "list_of_orders": [{"order": "the ground state's order (spins opposed in none of the Ni–Ni pairs at 4.04 Å, all at 4.60 Å and all at 5.94 Å)", "energy_meV_per_magnetic_atom": -5.2}, {"order": "spins opposed in all of the Ni–Ni pairs at 4.04 Å, none at 4.60 Å and all at 5.94 Å", "energy_meV_per_magnetic_atom": -4.9}, {"order": "spins opposed in none of the Ni–Ni pairs at 4.04 Å, all at 4.60 Å and none at 5.94 Å", "energy_meV_per_magnetic_atom": -4.4}, {"order": "spins opposed in all of the Ni–Ni pairs at 4.04 Å, none at 4.60 Å and none at 5.94 Å", "energy_meV_per_magnetic_atom": -4.3}, {"order": "parallel spins", "energy_meV_per_magnetic_atom": 0}]}, "structure": {"cell": {"a": 4.601, "b": 11.88, "c": 8.082}, "sites": [["Bi", "4c", 0.0448, 0.25, 0], ["Ni", "4a", 0, 0, 0.2003], ["B", "4b", 0.5, 0, 0.4455], ["B", "8d", 0.451, 0.1339, 0.6937], ["O", "4c", 0.3201, 0.25, 0.6858], ["O", "8d", 0.2417, 0.1389, 0.1899], ["O", "8d", 0.3114, 0.0729, 0.5497], ["O", "8d", 0.3224, 0.0767, 0.8427]], "relaxed_in": "r²SCAN+U (U = 2.4 eV on Ni)", "starting_structure": "a guess, made by putting other elements into another crystal's structure, and relaxing or resizing it with learned potentials"}, "ground_state": {"method": "r²SCAN+U", "program": "dft", "energy_above_hull_meV_per_atom": 0}, "notes_on_the_results": {"notes": ["By their coarse meshes of k-points, the list's energies can be several meV off.", "Spins are parallel out to 4.04 Å, and opposed in all of the Ni–Ni pairs at 4.60 Å and in all at 5.94 Å. The spins form alternating (120) layers, 3.6 Å apart.", "This is the lowest state found from 11 collinear starts. The list's distances and energies, per Ni, are from rougher runs with fewer k-points, on the structure relaxed from parallel spins. With the full k-points, and relaxed only where that promised a gain, this state lies 5.2 meV per Ni below parallel spins. Relaxing this order promised next to no gain, so its structure is the one to which the parallel start relaxed. The list leaves out further states, from −2.8 up.", "The ground state's band edges weren't searched for again with spin–orbit coupling, so its gap with that may be too wide."]}}